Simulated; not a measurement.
{"formula": "MgCd7Te8", "space_group": "F-43m", "property": "point defect", "of": {"defect": "Te vacancy", "site": ["Te", "16e", 0.625, 0.625, 0.625]}, "method": {"name": "DD-RSH-CAM supercell at one k-point, with the atoms held where r²SCAN+rVV10 left them after a search in PBEsol, and corrected for its size", "program": "VASP 6.6.1, with our DFT code for the band gap and the permittivities, and pydefect 0.10.1 for the correction", "known_error": "Seven anion vacancies' levels were 0.2 eV from measured ones on average."}, "notes": ["Only the nearest neighbours are listed, so longer bonds may be left out.", "The remaining notes are on the crystal's structure and ground state.", "The gap in r²SCAN+rVV10 is typically 20 to 30% too narrow, by our tests.", "With spin–orbit coupling a gap in r²SCAN+rVV10 is usually too narrow, so it needn't be nearer the real one than the gap without."], "caution": "Some of these results are doubtful; see the notes after them.", "structure": {"cell": {"a": 13.013}, "sites": [["Mg", "4a", 0, 0, 0], ["Cd", "4b", 0.5, 0.5, 0.5], ["Cd", "24g", 0.0007, 0.25, 0.25], ["Te", "16e", 0.1236, 0.1236, 0.1236], ["Te", "16e", 0.625, 0.625, 0.625]], "relaxed_in": "r²SCAN+rVV10", "starting_structure": "an ordered model of a disordered alloy, made by putting other elements into a structure from the Materials Project or the Crystallography Open Database and relaxing it with the learned potential PET-OMat"}, "values": {"host_band_gap_eV": 2.19, "stable_charges": [2, 0], "further_charges_may_be_stable": true, "transition_levels": [{"charges": "+2/0", "above_valence_band_eV": 1.2, "below_conduction_band_eV": 0.99}]}, "ground_state": {"method": "r²SCAN+rVV10", "program": "our DFT code", "energy_above_hull_meV_per_atom": 1, "magnetic_order": "none"}, "notes_on_the_results": {"notes": ["Charges from +2 to 0 were calculated, in a supercell of 64 atoms whose images lie 13.0 Å apart. There, at one mean-value k-point, away from Γ, VASP relaxed eight defect structures with PBEsol, and then, with r²SCAN+rVV10, the best at each charge that the defect held. A relaxation stops, often at its first step in the second functional, once it is predicted to gain under 4 meV more in the first or 8 meV in the second, and that gain is counted. One that runs out of steps may have up to 50 meV left. The size correction (after Kumagai and Oba) uses a static permittivity of 9.9. Of two sites it is on the one that is lowest at a charge of +2, by 0.19 eV in PBEsol. Its other charges were started only there, and on another site its levels may differ.", "VASP then ran DD-RSH-CAM on three of the defect's structures and on the perfect cell, with the atoms held. Those are the states that were stable in r²SCAN or might become so, and the hybrid hasn't tested any other charge. The valence-band top is the perfect cell's highest level, moved by r²SCAN's step from its k-point to the true top, and the gap of 2.2 eV is DD-RSH-CAM's by our DFT code. These values leave out spin–orbit coupling, which narrows the ground state's gap by 0.26 eV. DD-RSH-CAM's share of exact exchange falls from 100% at short range to 14% at long range, which is the inverse of the crystal's electronic permittivity, and is half way between at 0.4 Å.", "As the Fermi level rises through the gap, the defect's charge seems to go from +2 to 0. (+2/0) lies 1.20 eV above the valence-band top and 0.99 eV below the conduction-band bottom. It takes more than one electron at once (negative U), and there the charge +1 lies 0.43 eV higher. No negative state was found to be stable in the gap.", "Counting from the valence-band top, the study from r²SCAN+rVV10's energies, in HSE06's gap of 1.8 eV, has (+2/0) at 0.83 eV. That puts (+2/0) 0.93 eV below HSE06's conduction-band bottom.", "At a charge of +2, its 4 nearest Cd (at first 2.82 Å away) move about 0.7 Å outwards. At a charge of 0, one Cd atom nearby moves 1.0 Å towards the site, and then has 1 Cd at 2.80 Å and 3 Te at 2.97 to 3.15 Å, while 2 other Cd atoms move 0.6 to 0.8 Å.", "No run was made at a negative charge, since the search stops where PBEsol shows no level of the defect's own for more electrons, so such a state isn't ruled out.", "The study in r²SCAN has these doubts, which the hybrid hasn't tested. A separate search, for the crystal's doping limits, found this defect lower, with a formation energy at the valence-band top of 5.01 eV at a charge of −2, though perhaps on another site. So a stable charge or a level may be missing or wrong here.", "The remaining notes are on the crystal's structure and ground state.", "The ground state's band edges weren't searched for again with spin–orbit coupling, so its gap with that may be too wide."]}, "run_times": {"this_property": ["Our DFT code, r²SCAN DFPT permittivity and Born charges with their ground state (16 atoms, 4×4×4 k-mesh, 4×4×4 k-mesh for the density and further k-points of its own for the field's response): 8.3 min on 4 vCPUs (Intel Xeon Platinum 8375C).", "Our DFT code, RPA@r²SCAN dielectric matrix at one q-point with its ground state (16 atoms, 1 k-point, 2,298 empty bands, 100 eV screening cutoff): 56 s on 16 vCPUs (AMD EPYC).", "Our DFT code, DD-RSH-CAM single point (16 atoms, 3×3×3 k-mesh): 72 s on 16 vCPUs (AMD EPYC).", "Our DFT code, r²SCAN single point, 2 runs (16 atoms): 9 s (16 k-points) and 15 s (4×4×4 k-mesh) on 4 vCPUs (AMD EPYC).", "Our DFT code, r²SCAN single point with band energies, 3 runs (16 atoms): from 10 s (16 k-points, bands at 2 k-points) to 31 s (16 k-points, bands at 22 k-points) on 4 vCPUs, summing to 62 s.", "Our DFT code, HSE06 single point (16 atoms, 3×3×3 k-mesh): 90 s on 16 vCPUs (AMD EPYC).", "Our DFT code, r²SCAN DFPT Γ-point phonons, permittivity and Born charges with their ground state (16 atoms, 4×4×4 k-mesh, 4×4×4 k-mesh for the density and further k-points of its own for the field's response): 2.1 min on 16 vCPUs (AMD EPYC).", "pydefect, finite-size charge corrections, 9 runs: 2 to 5 s each on 4 vCPUs, summing to 22 s.", "Its runs, timed or not, include those on the perfect crystal, and the semilocal search for the defect's structures."]}}